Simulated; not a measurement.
{"material": "amorphous MgAl₂O₄", "defect": "F in place of O", "method": "These results are calculated by density functional theory, in the hybrid HSE06 unless a key names another functional. The film is modelled by 6 periodic cells, with no surface, which were chosen from 8 for a low energy and a wide gap. First the learned potential PET-MAD-S 1.6 quenched them from the melt at about 60 K/ps, with springs to keep hot anions from pairing. r²SCAN then aged each by keeping whichever of over 100 local disturbances lowered it, and r²SCAN+rVV10 relaxed it to zero stress. Plain r²SCAN then relaxed its atoms once more. Each site is a random O atom of a cell. The film only relaxes about the defect, and isn't melted or annealed with it, so an impurity that was there during growth may be bonded otherwise. Our plane-wave PAW DFT code relaxed each charge at fixed volume and spin, first in r²SCAN (500 eV) from distorted starts and from the neighbouring charges' structures, and then in HSE06 (450 eV) from the best of those, at the k-point (¼, ¼, ¼), with Γ too for the band edges. Spin–orbit coupling and zero-point motion are left out. Charged cells have Kumagai and Oba's correction, and vertical levels that of Gake et al., both in our own code, with the film's dielectric constants from perturbation theory in r²SCAN, at Γ in one to three of its cells.", "known_error": "In our tests, mostly on vacancies, H and main-group guests in oxides and nitrides, a site's thermodynamic level in HSE06 moved by 0.05 eV in VASP at the same structures (root mean square), by 0.2 in a cell four times as large, and by 0.2 with 60% more starts, which moved a mean of six sites by 0.1. Most hardly moved, and a few by 1 eV or more. Those starts moved HSE06's vertical levels by 0.4 eV, and formation energies in both HSE06 and r²SCAN by 0.2, apart from two sites in Si₃N₄. Where we compared them, HSE06's gaps of such cells lay from about 1.5 eV under measured ones (SiO₂ and AlN) to about 1 over (Nb₂O₅), so whether a level near an edge is in a real film's gap isn't settled.", "check_against_measurements": "In HSE06, eleven vertical levels in amorphous oxides were 0.9 eV from measured absorption, photoemission and detrapping energies (root mean square), which misses our bar of 0.6, though an absorption also has the attraction that these leave out. The error in a change was 1.2 eV, against 2.1 for predicting none. HSE06's thermodynamic levels in two silicate glasses failed against redox potentials in melts: under 80% of pairs were in order, and changes were worse than predicting none. A melt compensates each charge and these cells don't, and the errors follow the defect's charge, by about 1 eV for each unit.", "definitions": "A level is the Fermi level at which two relaxed charges are equal in energy, whatever barrier lies between them. A vertical level keeps the atoms of its first charge, and has no attraction between electron and hole. Each method's edges are its own highest filled and lowest empty levels of the same cell with nothing added. They can be tail states, and they and the film's own traps can lie on the miscoordinated atoms that a fast quench leaves. U is the level at which a charge gains an electron less that at which it loses one. It is given only at sites where every carrier is on or beside the defect, so its mean needn't be the difference of the mean levels. A carrier counts as spread if under about half of it lies in a sphere of 15 atoms' volume. So small a cell can't hold a shallow, hydrogen-like state. A state with no unpaired electron is spin-restricted. Each method has its own state of each charge, which is the lowest that it found, except that one with a spread carrier has to be 0.7 eV lower to count, and one with a carrier trapped elsewhere 0.5 eV. Charges that weren't tried can be lower, as the film itself can trap further carriers. A bond is any contact within 0.45 Å of the covalent radii's sum that no third atom bridges at over 80°. Formation energies have the Fermi level at the method's own valence edge, and exchange atoms with F₂ molecules and O₂ molecules. They leave out what the glass itself gained, where undoing the defect shows a gain. An atom's spin or share is that in its Voronoi cell.", "charges_tried": ["+1", "0", "−1"], "site": "1 of 6", "place_angstrom": [9.89, 6.76, 6.63], "bonds_of_the_O_that_was_there_in_r2scan": "Al at 1.74, Al at 1.76, Al at 1.84 Å", "the_host_cells_atoms_by_number_of_bonds_in_r2scan": {"Al": {"4": 15, "5": 14, "6": 1}, "Mg": {"4": 8, "5": 6, "6": 1}, "O": {"2": 1, "3": 34, "4": 25}}, "structure_before_relaxing_made_from_the_r2scan_host": {"lattice_angstrom": [[10.447, 0.019, -0.04], [0.021, 10.266, 0.181], [-0.04, 0.179, 10.483]], "positions_angstrom": {"Al1": [1.26, 9.81, 3.85], "Al2": [0.5, 5.47, 6.06], "Al3": [0.88, 9.59, 0.73], "Al4": [9.5, 1.02, 5.87], "Al5": [7.28, 7.59, 9.92], "Al6": [8.82, 6.41, 8.09], "Al7": [5.81, 3.59, 3.94], "Al8": [3.01, 1.25, 1.59], "Al9": [2.69, 9.31, 6.82], "Al10": [2.61, 4.46, 4.42], "Al11": [8.78, 2.96, 1.05], "Al12": [8.59, 1.31, 3.38], "Al13": [6.08, 1.05, 8.55], "Al14": [-0.02, 8.35, 6.32], "Al15": [10.11, 1.51, 8.99], "Al16": [6.67, 5.59, 6.21], "Al17": [2.53, 4.34, 1.5], "Al18": [4.44, 6.99, 9.82], "Al19": [10.18, 4.74, 2.85], "Al20": [4.85, 5.85, 2.76], "Al21": [2.59, 7.57, 1.63], "Al22": [6.97, 7.8, 2.28], "Al23": [10.04, 7.88, 3.13], "Al24": [8.16, 9.79, 7.99], "Al25": [4.93, 3.29, 6.98], "Al26": [8.31, 9.95, 0.69], "Al27": [6.52, 5.01, 0.51], "Al28": [3.02, 1.26, 8.93], "Al29": [1.56, 2.87, 6.96], "Al30": [5.95, 0.3, 2.87], "Mg31": [8.68, 3.75, 5.47], "Mg32": [3.55, 6.3, 6.71], "Mg33": [9.9, 6.55, 0.6], "Mg34": [7.75, 8.5, 5.01], "Mg35": [5.0, 9.57, 0.45], "Mg36": [0.29, 4.43, 9.39], "Mg37": [1.4, 7.34, 9.02], "Mg38": [5.56, 8.5, 7.25], "Mg39": [3.33, 4.59, 9.17], "Mg40": [4.09, 8.54, 4.29], "Mg41": [5.49, 2.54, 1.22], "Mg42": [0.75, 2.35, 4.04], "Mg43": [7.63, 3.83, 8.84], "Mg44": [6.4, 1.0, 5.35], "Mg45": [3.48, 1.31, 4.71], "O46": [8.1, 4.94, 7.19], "O47": [8.33, 7.61, 3.38], "O48": [6.29, 2.11, 3.04], "O49": [1.29, 7.9, 0.38], "O50": [3.16, 6.56, 8.63], "O51": [5.9, 4.55, 2.19], "O52": [6.51, 10.25, 7.29], "O53": [3.9, 7.97, 0.52], "O54": [0.26, 6.43, 2.46], "O55": [2.41, 2.96, 5.32], "O56": [3.41, 2.98, 7.92], "O57": [8.26, 8.09, 8.47], "O58": [1.31, 1.8, 8.44], "O59": [5.7, 8.05, 9.17], "O60": [10.15, 0.65, 4.17], "O61": [3.54, 2.92, 1.36], "O62": [8.13, 1.91, 5.16], "O63": [8.53, 8.11, 0.65], "O64": [0.98, 4.48, 7.48], "O65": [10.07, 4.85, 4.65], "O66": [2.24, 0.46, 0.18], "O67": [4.96, 10.26, 4.51], "O68": [8.47, 1.17, 1.51], "O69": [6.98, 4.56, 4.82], "O70": [6.47, 6.74, 0.97], "O71": [3.47, 0.06, 7.75], "O72": [7.61, 5.84, 9.54], "O73": [6.65, 9.45, 1.67], "O74": [9.95, 10.44, 10.28], "O75": [6.72, 7.32, 6.18], "O76": [9.02, 9.45, 6.33], "O77": [9.4, 4.67, 1.2], "O78": [1.54, 4.07, 2.99], "O79": [4.29, 4.69, 4.03], "O80": [7.11, 3.31, 0.3], "O81": [9.12, 1.01, 7.67], "O82": [9.45, 2.94, 2.91], "O83": [1.84, 4.65, 10.42], "O84": [4.72, 1.17, 9.65], "O85": [0.08, 2.43, 6.05], "O86": [3.9, 8.13, 6.25], "O87": [7.34, 0.18, 9.45], "O88": [1.24, 8.59, 7.5], "O89": [9.44, 2.98, 9.72], "O90": [2.2, 10.16, 5.4], "O91": [4.61, 0.6, 1.73], "O92": [6.28, 2.67, 7.94], "O93": [7.46, 10.18, 4.02], "O94": [10.21, 6.29, 9.2], "O95": [5.47, 7.4, 3.31], "O96": [2.14, 5.79, 5.45], "O97": [2.59, 8.63, 3.02], "O98": [5.09, 2.52, 5.4], "O99": [3.23, 5.92, 1.98], "O100": [0.41, 8.31, 4.65], "O101": [2.06, 1.15, 3.04], "O102": [4.9, 5.28, 10.12], "O103": [0.18, 9.35, 2.34], "O104": [5.09, 5.05, 6.88], "F105": [9.89, 6.76, 6.63]}}, "gap_in_hse06_ev": 5.34, "gap_in_r2scan_ev": 4.27, "levels": [{"charges": "+1/0", "above_valence_edge_in_hse06_ev": 5.24, "below_conduction_edge_in_hse06_ev": 0.1, "above_valence_edge_in_r2scan_ev": 4.3, "notes_on_hse06": ["Here the spin changes on the atoms beside the F, and hardly on the F itself."]}, {"charges": "0/−1", "above_valence_edge_in_hse06_ev": 4.45, "below_conduction_edge_in_hse06_ev": 0.89, "above_valence_edge_in_r2scan_ev": 3.7, "notes_on_hse06": ["Here the spin changes on the atoms beside the F, and hardly on the F itself."]}, {"charges": "+1/−1", "above_valence_edge_in_hse06_ev": 4.84, "below_conduction_edge_in_hse06_ev": 0.5, "above_valence_edge_in_r2scan_ev": 4.0}], "vertical_levels": [{"from_charge": "0", "to_charge": "+1", "above_valence_edge_in_hse06_ev": 2.69, "below_conduction_edge_in_hse06_ev": 2.65}, {"from_charge": "−1", "to_charge": "0", "above_valence_edge_in_hse06_ev": 2.61, "below_conduction_edge_in_hse06_ev": 2.73}], "u_by_charge_in_hse06_ev": {"0": -0.78}, "states_in_hse06": [{"charge": "+1", "unpaired_electrons": 0, "lowest_of_the_charges_tried_at_fermi_levels": "below 4.84 eV", "formation_energy_in_hse06_ev": -2.68, "formation_energy_in_r2scan_ev": -1.77, "correction_included_in_hse06_ev": 0.22, "bonds_of_the_added_F": "Al at 1.78, Al at 2.04, Al at 2.08 Å", "unpaired_electrons_tried_in_either_method": [0], "starts": {"HSE06": 1, "r²SCAN": 9}, "largest_force_ev_per_angstrom": 0.032, "relaxed_positions_of_atoms_that_moved_over_0.15_angstrom": {"Al1": [1.17, 9.74, 3.74], "Al14": [0.37, 8.72, 6.17], "Al22": [6.83, 7.79, 2.34], "Al23": [9.94, 7.83, 2.96], "Al28": [3.09, 1.43, 8.63], "Mg34": [8.08, 8.51, 4.98], "Mg38": [5.82, 8.39, 7.21], "Mg41": [5.46, 2.67, 1.34], "Mg45": [3.46, 1.28, 5.01], "O56": [3.49, 3.13, 7.98], "O65": [10.02, 5.0, 4.64], "O71": [3.33, 0.59, 7.08], "O75": [6.95, 7.32, 6.08], "O76": [9.24, 9.5, 6.41], "O84": [4.61, 0.86, 9.35], "O86": [4.04, 8.17, 6.31], "O88": [1.42, 8.51, 7.59], "O90": [1.79, 9.78, 5.47], "O91": [4.65, 0.71, 1.62], "O100": [0.13, 8.19, 4.55], "F105": [10.06, 6.9, 6.63]}}, {"charge": "0", "unpaired_electrons": 1, "carriers": "on or beside the defect", "formation_energy_in_hse06_ev": 2.56, "formation_energy_in_r2scan_ev": 2.53, "bonds_of_the_added_F": "Al at 1.86, Al at 1.96, Al at 2.13 Å", "atoms_with_most_spin": [{"atom": "Al2", "spin": 0.29, "from_the_added_atom_angstrom": 2.0, "bonds": "O at 1.77, O at 1.79, O at 1.83, F at 1.96 Å"}, {"atom": "Al14", "spin": 0.2, "from_the_added_atom_angstrom": 2.1, "bonds": "O at 1.77, O at 1.83, O at 1.84, O at 1.92, F at 2.13 Å"}], "unpaired_electrons_tried_in_either_method": [1], "starts": {"HSE06": 2, "r²SCAN": 19}, "largest_force_ev_per_angstrom": 0.028, "relaxed_positions_of_atoms_that_moved_over_0.15_angstrom": {"Al1": [1.12, 9.72, 3.76], "Al2": [0.69, 5.79, 5.94], "Al14": [0.41, 8.59, 6.23], "Al22": [6.77, 7.76, 2.38], "Al23": [9.88, 7.83, 2.93], "Al28": [3.1, 1.46, 8.54], "Al29": [1.45, 3.0, 6.84], "Mg34": [8.18, 8.47, 5.01], "Mg36": [0.33, 4.44, 9.23], "Mg38": [5.83, 8.39, 7.24], "Mg41": [5.47, 2.66, 1.34], "Mg45": [3.48, 1.25, 4.99], "O47": [8.2, 7.5, 3.29], "O56": [3.51, 3.15, 7.95], "O58": [1.33, 1.97, 8.38], "O64": [0.98, 4.62, 7.32], "O65": [10.12, 5.04, 4.66], "O71": [3.35, 0.64, 7.0], "O75": [6.93, 7.31, 6.08], "O76": [9.28, 9.51, 6.46], "O79": [4.32, 4.48, 3.95], "O81": [9.09, 1.16, 7.69], "O84": [4.58, 0.84, 9.31], "O86": [4.03, 8.2, 6.37], "O88": [1.36, 8.8, 7.78], "O90": [1.8, 9.66, 5.45], "O91": [4.67, 0.7, 1.62], "O95": [5.3, 7.29, 3.33], "O96": [2.36, 5.76, 5.3], "O97": [2.47, 8.54, 3.05], "O100": [-0.05, 8.25, 4.55], "O101": [2.11, 1.03, 3.16], "F105": [9.67, 6.89, 6.61]}}, {"charge": "−1", "unpaired_electrons": 0, "carriers": "on or beside the defect", "lowest_of_the_charges_tried_at_fermi_levels": "above 4.84 eV", "formation_energy_in_hse06_ev": 7.01, "formation_energy_in_r2scan_ev": 6.23, "correction_included_in_hse06_ev": 0.18, "bonds_of_the_added_F": "Al at 1.89, Al at 1.90, Mg at 2.19 Å", "shortest_new_or_shortened_unbridged_contacts_between_the_films_cations": ["Al2–Al14 at 2.55 Å"], "other_minima": [{"uncorrected_energy_over_this_in_hse06_ev": 0.24, "unpaired_electrons": 0}], "unpaired_electrons_tried_in_either_method": [0, 2], "starts": {"HSE06": 2, "r²SCAN": 25}, "largest_force_ev_per_angstrom": 0.026, "relaxed_positions_of_atoms_that_moved_over_0.15_angstrom": {"Al1": [1.17, 9.79, 3.71], "Al2": [0.81, 5.73, 6.03], "Al6": [8.65, 6.43, 8.12], "Al7": [5.87, 3.5, 4.1], "Al10": [2.68, 4.29, 4.37], "Al14": [0.08, 8.16, 6.32], "Al22": [6.8, 7.77, 2.4], "Al23": [9.93, 7.87, 3.03], "Al28": [3.02, 1.32, 8.78], "Mg31": [8.83, 3.78, 5.45], "Mg34": [7.89, 8.43, 5.1], "Mg36": [0.31, 4.44, 9.23], "Mg37": [1.35, 7.35, 8.82], "Mg40": [3.9, 8.62, 4.3], "Mg41": [5.49, 2.69, 1.37], "Mg45": [3.58, 1.19, 5.18], "O56": [3.48, 3.04, 8.04], "O61": [3.49, 2.92, 1.22], "O64": [1.1, 4.51, 7.39], "O65": [10.21, 4.99, 4.7], "O71": [3.28, 0.56, 7.2], "O75": [6.56, 7.3, 6.1], "O79": [4.34, 4.44, 3.94], "O84": [4.64, 0.84, 9.42], "O86": [3.86, 8.22, 6.37], "O88": [1.14, 8.91, 7.59], "O90": [2.25, 9.98, 5.15], "O92": [6.31, 2.65, 8.09], "O94": [10.14, 6.29, 9.05], "O95": [5.3, 7.33, 3.34], "O96": [2.45, 5.69, 5.32], "O97": [2.48, 8.61, 2.9], "O98": [5.2, 2.48, 5.55], "O100": [0.2, 8.36, 4.56], "O101": [1.86, 1.09, 2.78], "O103": [0.07, 9.33, 2.22], "F105": [9.01, 7.04, 6.37]}}]}